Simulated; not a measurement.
{"molecule": "RhH3", "what": "The cross section and rate for the ionisation of rhodium trihydride by electrons, with its polarisability, in the gas", "formula": "H3Rh", "about": "Each species is calculated as one molecule in vacuum, in its lowest form found. Molecules are chosen to fill series, and some have never been made.", "series": ["The ions of MH3, in the gas", "The ions of RhH2X, in the gas", "The ions of RhX3, in the gas", "The ions of RhHₙ, in the gas", "The ions of RhH₃₋ₙFₙ, in the gas", "The ions of RhH₃₋ₙClₙ, in the gas", "The ions of RhH₃₋ₙ(OAc)ₙ, in the gas"], "method": {"structure": "The lowest form found of the neutral, a singlet, from starts that the learned potential OrbMol-v2 proposed. It was relaxed in ωB97X-D3(BJ), in PySCF.", "cross_section": "The binary-encounter-Bethe (BEB) model of Kim and Rudd (Phys. Rev. A 50, 3954), a formula with no fitted constant, on the binding and kinetic energies of Hartree–Fock orbitals from PySCF 2.15.1. Those are in def2-TZVP. The level with the largest share (99%) of the orbital that ωB97X-D3(BJ)'s ion lacks is moved to ωB97M-V's vertical ionisation energy, as is any that lies above that, and the others keep Hartree–Fock's energies, which are often too deep. The rates depend strongly on those levels, so they're rougher than the peak. It's the total over all the ions that a collision gives, but leaves out excitation followed by autoionisation. Orbitals of like energies are listed together. Atoms beyond Ne have that basis uncontracted, and SBKJC core potentials, after Huo and Kim (Chem. Phys. Lett. 319, 576). Ionisation from those cores is left out.", "on_G₀W₀'s_levels": "The same sum, on ωB97X-D3(BJ)'s orbitals in that basis, with their binding energies from PySCF's G₀W₀ (density-fitted, by analytic continuation), and with no level moved. Each estimates a band of the photoelectron spectrum, without spin–orbit coupling, though beyond about 20 eV a real band often breaks up into satellites. Levels that DFT puts deeper than 40 eV only keep DFT's energies, and are marked so. A level's make-up is Löwdin's, in the free atoms' orbitals.", "dipole_and_polarisability": "ωB97M-V without its VV10 term, in PySCF, with all electrons in x2c-TZVPPall and diffuse functions. The polarisability is the electronic part alone, from the dipole in small static fields."}, "checks_against_measurements": ["On 1 measured peak cross section of a transition metal's compound, BEB on Hartree–Fock's levels is off by 0.30 Å² (2.0%), but that is too few to judge. BEB on G₀W₀'s levels is off by 9.7%.", "The rates, and the cross sections away from the peak, aren't checked.", "On 23 measured first photoelectron bands of transition metals' compounds (mostly closed shells), G₀W₀ is off by a mean of 0.25 eV (2.6%) and at most 0.7 eV, which passes the limit of 5% that was set beforehand. Their deeper levels aren't checked.", "On 16 measured polarisabilities (of hydrides, halides, three metallocenes and OsO4), ωB97M-V is off by a mean of 0.31 Å³ (3.6%), which passes the limit of 6% that was set beforehand, as do its trends. It had no case like this one, so this counts as unchecked."], "vertical_ionisation_energy_eV": {"ωB97M-V": 9.34, "PBE0-D3(BJ)": 9.34, "r²SCAN-D4": 9.39, "B2GP-PLYP-D3(BJ)": 9.44, "CCSD(T)": 9.44}, "Hartree–Fock_orbitals_[binding_eV,kinetic_eV,electrons]": [[11.3, 49.4, 2], [11.5, 73.7, 4, "moved to the ionisation energy"], [12.5, 42.6, 6], [63.9, 64.7, 6], [101.3, 43.1, 2]], "BEB_cross_section_Å²": {"10 eV": 0.111, "12 eV": 0.525, "15 eV": 1.76, "20 eV": 3.61, "30 eV": 5.84, "50 eV": 7.45, "70 eV": 7.76, "100 eV": 7.57, "200 eV": 6.13, "500 eV": 3.69, "1000 eV": 2.26}, "its_peak": {"eV": 74, "Å²": 7.76}, "BEB_rate_coefficient_for_Maxwellian_electrons_m³_per_s": {"kT = 2 eV": {"value": 3e-16, "with_the_methods'_highest_and_lowest_ionisation_energies": [2.9e-16, 3e-16]}, "kT = 3 eV": {"value": 2.2e-15, "with_the_methods'_highest_and_lowest_ionisation_energies": [2.2e-15, 2.2e-15]}, "kT = 5 eV": {"value": 1.3e-14, "with_the_methods'_highest_and_lowest_ionisation_energies": [1.3e-14, 1.3e-14]}, "kT = 10 eV": {"value": 6.1e-14, "with_the_methods'_highest_and_lowest_ionisation_energies": [6.1e-14, 6.1e-14]}}, "on_G₀W₀'s_levels": {"G₀W₀_levels_[binding_eV,kinetic_eV,electrons,make-up]": [[9.3, 70.7, 6, "98% Rh 4d"], [11.9, 18.9, 2, "70% H 1s, 20% Rh 5s"], [12.1, 46.7, 4, "60% Rh 4d, 39% H 1s"], [55.8, 65.0, 6, "99% Rh 4p", "DFT's"], [89.1, 43.7, 2, "97% Rh 4s", "DFT's"]], "BEB_cross_section_Å²": {"10 eV": 0.173, "12 eV": 0.741, "15 eV": 2.23, "20 eV": 4.26, "30 eV": 6.6, "50 eV": 8.2, "70 eV": 8.48, "100 eV": 8.21, "200 eV": 6.59, "500 eV": 3.94, "1000 eV": 2.41}, "its_peak": {"eV": 70, "Å²": 8.48}, "BEB_rate_coefficient_for_Maxwellian_electrons_m³_per_s": {"kT = 2 eV": 4e-16, "kT = 3 eV": 2.8e-15, "kT = 5 eV": 1.6e-14, "kT = 10 eV": 7e-14}, "agreement": "Its first level, at 9.31 eV, is 2% below ωB97M-V's vertical ionisation energy without its spin–orbit shift. Its peak is 9% above that on Hartree–Fock's levels, and its rate at kT = 3 eV is 27% above theirs."}, "in_ωB97M-V": {"dipole_moment_D": 2.73, "mean_polarisability_Å³": 5.37}, "atoms_in_ωB97X-D3(BJ)_Å": "Rh 0.000 0.000 0.000; H 0.478 -0.993 -1.027; H 1.140 0.825 -0.538; H -0.734 0.585 -1.178", "run_times": ["ωB97X-D3(BJ) relaxations of a neutral species, with its vibrations, and its single points in four functionals and with spin–orbit coupling, and its ions at that structure, its Hartree–Fock orbitals and its dipole in small fields, in PySCF (4 atoms): 414 s on 4 vCPUs (Intel Xeon).", "a repeat of a neutral's Hartree–Fock orbitals, in PySCF (4 atoms): 6 s on 16 vCPUs (AMD EPYC).", "ωB97X-D3(BJ) single points of a neutral and its cation, with the neutral's Hartree–Fock orbitals and G0W0 levels, in PySCF (4 atoms): 6 s on 4 vCPUs (AMD EPYC)."]}